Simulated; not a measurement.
{"formula": "Cs2AmO4", "space_group": "I4/mmm", "property": "relaxed structure and formation energy", "method": {"name": "r²SCAN", "program": "dft", "known_error": "On compounds of Pa to Cm in our tests, with or without rVV10, it missed over 50 measured formation enthalpies by 0.07 to 0.08 eV per atom and 147 volumes by 2.2% on average."}, "notes": ["DFT took every step of the relaxation. No distortion of lower symmetry was looked for, except any that an order of spins or orbitals brings, so the crystal may be unstable against one.", "The values with spin–orbit coupling rest on a further run, with no atom moved and the spins started along c. All the others leave it out. With Pa to Cm we haven't tested the coupling's effect on the formation energy against measurement, and it can differ much between functionals and between programs.", "The hull is built from a list of measured and predicted phases of these elements, in the same method. Most of those were relaxed by a learned potential and then loosely by DFT, which in a few left the potential's cell as it was.", "In our tests the cohesive energies of Th to Cm missed by up to 1 eV per atom.", "The density takes Am's mass number as 243.", "A label such as O1 counts that element's sites, in the structure's order.", "The formation energy is relative to bcc Cs, distorted double hcp Am (antiferromagnetic in r²SCAN, unlike the real metal) and O₂ molecules.", "Rough estimates, from structures that learned potentials relaxed, put some other structures of this formula higher, and DFT didn't calculate them.", "Nearly all the compounds of Am from which the hull is built are copies of like elements' compounds, so a missing competing phase is likelier than usual.", "A partly filled 5f shell has several states in r²SCAN, and a calculation can end in one that is up to 0.1 eV per atom above the lowest, with another gap and another ranking of the magnetic orders. In our tests against measurement, r²SCAN bound trivalent americium too weakly, by about 0.8 eV for each Am atom, and tetravalent by 0.4. So it can make americium divalent where it really isn't.", "The moments on americium are the spins alone, without the orbital moment, which opposes the spin and is usually as large or larger. The real moments on americium, and their order, may be quite different, or they may vanish.", "Americium has no stable isotope, so this crystal is radioactive.", "Its gap is called direct or indirect in the zone of the magnetic cell, which is twice as large as the crystal's primitive cell and folds its bands. r²SCAN puts the filled 5f levels of americium too high and the empty ones too low, so the real gap may be much wider than r²SCAN's, as it was by 1.5 to 2 eV in our tests of three dioxides.", "r²SCAN can choose the wrong magnetic order, or give one to a crystal that really has none."], "values": {"formation_energy_eV_per_atom": -2.118, "energy_above_hull_meV_per_atom": 0, "cohesive_energy_eV_per_atom": 4.26, "band_gap_eV": 0.38, "gap_is_direct": false, "least_direct_gap_eV": 0.69, "density_g_per_cm3": 6.65, "volume_Å3_per_atom": 20.44, "magnetic_order": "antiferromagnetic", "kind_of_order_is_decided_in_this_method": true, "net_moment_μB_per_formula_unit": 0.0, "formation_energy_with_spin_orbit_eV_per_atom": -2.228, "band_gap_with_spin_orbit_eV": 0.36, "dimensions_of_bonding": 3, "is_polar": false, "nearest_neighbours_Å": {"Am–O": 1.87, "Cs–O": 3.13}, "neighbours": {"Cs": "9 O (8 at 3.13 and 1 at 3.28 Å)", "Am": "6 O (2 at 1.87 and 4 at 2.20 Å, the nearest two 180° apart) [AmO₆ octahedron, uneven bonds]", "O1": "2 Am at 2.20 Å (180° apart) and 4 Cs at 3.13 Å", "O2": "1 Am at 1.87 Å and 5 Cs (4 at 3.13 and 1 at 3.28 Å)"}, "shortest_distances_of_other_pairs_Å": {"Cs–Am": 3.82}, "lowest_mixture_of_other_formulas": [{"formula": "Cs4AmO6", "space_group": "R-3c", "share_of_atoms": 0.786, "formation_energy_eV_per_atom": -1.772, "structure_is_by_analogy": true}, {"formula": "AmO2", "space_group": "Fm-3m", "share_of_atoms": 0.214, "formation_energy_eV_per_atom": -3.092}], "energy_above_that_mixture_meV_per_atom": -63}, "structure": {"cell": {"a": 4.406, "c": 14.743}, "sites": [["Cs", "4e", 0, 0, 0.3496], ["Am", "2a", 0, 0, 0], ["O", "4c", 0, 0.5, 0], ["O", "4e", 0, 0, 0.1269]], "relaxed_in": "r²SCAN", "before_relaxation": {"source": "a guess, made by putting other elements into another crystal's structure, with its cell estimated from like compounds, by learned potentials and a fit to DFT's volumes", "left_out_as_compressed": true, "compared_with": "the relaxed cell, which is over 3% larger"}}, "notes_on_the_results": {"notes": ["Through its 6 O, Am shares corners with 4 Am (Am–O–Am 180°). That count leaves out Cs.", "The relaxed crystal is itself among the listed phases, one built by analogy with a form of Cs₂PuO₄."]}, "run_times": {"relaxation_and_ground_state": ["r²SCAN single point, 7 runs (spin-polarised): from 9 s (7 atoms, 64 k-points) to 47 s (7 atoms, 800 k-points) on 4 vCPUs (Intel Xeon), summing to 2.5 min.", "r²SCAN single point, 7 runs (14 atoms, spin-polarised): from 16 s (144 k-points, light settings) to 56 s (128 k-points, light settings) on 16 vCPUs (AMD EPYC), summing to 3.0 min.", "r²SCAN relaxation, 2 runs (spin-polarised): 41 s (7 atoms, 400 k-points, 7 steps) and 82 s (14 atoms, 80 k-points, 6 steps) on 16 vCPUs (AMD EPYC).", "r²SCAN single point with band energies, 3 runs (14 atoms, spin-polarised): from 14 s (60 k-points, bands at 12 k-points) to 30 s (144 k-points, bands at 142 k-points) on 16 vCPUs (AMD EPYC), summing to 65 s.", "r²SCAN+SOC single point with band energies (14 atoms, 60 k-points, bands at 12 k-points): 91 s on 16 vCPUs (AMD EPYC).", "Together these used 2.2 vCPU-hours."]}}